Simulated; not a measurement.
{"formula": "Mn2OF2", "space_group": "P1", "property": "Bader charges", "method": {"name": "r²SCAN+U (U = 1.7 eV on Mn), with Bader's analysis of the density", "program": "our DFT code", "known_error": "In our tests on over 100 crystals, our DFT code's and VASP's mean charges of an element differed by 0.01 e in the median, and by about 0.3 e at most, in perchlorates, where our DFT code's match a calculation with all the electrons."}, "notes": ["Sites are numbered by element in the order of the structure's list, and are given only where an element's atoms differ by 0.05 e or more.", "A Bader charge is not an oxidation state: in a salt it's usually smaller, and in an alloy it also counts how the atoms share the space.", "Our own script averages the atoms' charges, and gives any maximum of the density on a bond between two like atoms of a non-metal or metalloid to those atoms.", "The remaining notes are on the crystal's structure and ground state.", "In our tests on five chlorides and bromides, the gap in r²SCAN with a U was up to 1.5 eV too narrow. We have tested no fluoride, whose gap may be several eV too narrow.", "r²SCAN+U can choose the wrong magnetic order, or give one to a crystal that really has none."], "values": {"mean_charges_e": {"Mn": 1.57, "O": -1.41, "F": -0.86}, "charges_of_unlike_sites_e": {"Mn1": 1.56, "Mn2": 1.56, "Mn3": 1.6, "Mn4": 1.57, "Mn5": 1.53, "Mn6": 1.58, "Mn7": 1.54, "Mn8": 1.57, "Mn9": 1.6, "Mn10": 1.53, "Mn11": 1.56, "Mn12": 1.54, "Mn13": 1.57, "Mn14": 1.56, "Mn15": 1.57, "Mn16": 1.6}, "mean_basin_volumes_Å3": {"Mn": 10.9, "O": 14.8, "F": 13.7}}, "structure": {"cell": {"a": 8.673, "b": 8.735, "c": 8.762, "alpha": 109.5, "beta": 109.48, "gamma": 109.15}, "sites": [["Mn", "1a", 0, 0, 0], ["Mn", "1a", 0, 0.247, 0.7869], ["Mn", "1a", 0.0027, 0.7388, 0.2729], ["Mn", "1a", 0.0509, 0.4842, 0.5818], ["Mn", "1a", 0.2383, 0.7013, 0.0044], ["Mn", "1a", 0.2419, 0.4094, 0.2236], ["Mn", "1a", 0.298, 0.9558, 0.7707], ["Mn", "1a", 0.3095, 0.2619, 0.5198], ["Mn", "1a", 0.4706, 0.9525, 0.4599], ["Mn", "1a", 0.4816, 0.183, 0.2309], ["Mn", "1a", 0.5035, 0.7036, 0.7775], ["Mn", "1a", 0.5546, 0.4703, 0.0349], ["Mn", "1a", 0.7404, 0.1975, 0.0222], ["Mn", "1a", 0.7425, 0.9793, 0.2888], ["Mn", "1a", 0.7655, 0.5045, 0.7936], ["Mn", "1a", 0.7942, 0.7525, 0.5042], ["O", "1a", 0.248, 0.1767, 0.2475], ["O", "1a", 0.2924, 0.7376, 0.8055], ["O", "1a", 0.476, 0.9378, 0.2251], ["O", "1a", 0.5003, 0.2052, 0.0059], ["O", "1a", 0.5157, 0.4773, 0.7889], ["O", "1a", 0.766, 0.7469, 0.2582], ["O", "1a", 0.9701, 0.2237, -0.0007], ["O", "1a", 0.9789, 0.4685, 0.7772], ["F", "1a", -0.0049, 0.6647, 0.485], ["F", "1a", 0.0202, 0.7822, 0.0515], ["F", "1a", 0.0534, 0.2031, 0.5404], ["F", "1a", 0.0643, 0.9917, 0.7656], ["F", "1a", 0.2298, 0.6741, 0.2802], ["F", "1a", 0.2501, 0.9935, 0.5177], ["F", "1a", 0.2559, 0.4911, 0.4866], ["F", "1a", 0.2986, 0.4649, 0.0116], ["F", "1a", 0.5294, 0.941, 0.7109], ["F", "1a", 0.5448, 0.4968, 0.3404], ["F", "1a", 0.5735, 0.2408, 0.5403], ["F", "1a", 0.7479, 0.9431, 0.037], ["F", "1a", 0.7505, 0.9917, 0.5587], ["F", "1a", 0.7584, 0.7343, 0.7299], ["F", "1a", 0.8052, 0.261, 0.3157], ["F", "1a", 0.8191, 0.4648, 0.0391]], "relaxed_in": "r²SCAN+U (U = 1.7 eV on Mn)", "starting_structure": "a calculated one from the Materials Project"}, "ground_state": {"method": "r²SCAN+U", "program": "our DFT code", "energy_above_hull_meV_per_atom": 50, "magnetic_order": "ferrimagnetic"}, "notes_on_the_results": {"notes": ["The remaining notes are on the crystal's structure and ground state.", "Its opposed Mn moments are equal, as in an antiferromagnet, and it counts as ferrimagnetic only because no symmetry relates their sites."]}, "run_times": {"this_property": ["Our DFT code, r²SCAN+U single point with Bader charges (40 atoms, 120 k-points, spin-polarised): 15 min on 16 vCPUs (Intel Xeon)."]}}